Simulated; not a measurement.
{"formula": "Sr2Cu3O4Cl2", "space_group": "I4/mmm", "property": "magnetic ground state among collinear orders", "method": {"name": "r²SCAN", "program": "dft", "known_error": "On insulators without a U in our tests, it told rightly whether a magnet has a net moment or is an antiferromagnet in 124 of 135, missed measured ordered moments by 0.4 μB on average, and gave an order to 9 of 22 that really have none. Its competing phases and elements may have used one too. Put on one zero, their energies agreed within 0.13 meV per atom in nine of ten, but about one magnetic run in fifty ended in another state."}, "notes": ["The moments are spins alone, and a site's is that within a sphere whose radius is about 0.4 of its atom's shortest bond.", "A label such as Cu1 counts that element's sites, in the structure's order."], "caution": "Some of these results are doubtful; see the notes after them.", "values": {"magnetic_order": "ferrimagnetic", "kind_of_order_is_decided_in_this_method": false, "net_moment_μB_per_formula_unit": 1.0, "magnetisation_T": 0.062, "site_moments_μB": {"Cu1": 0.66, "Cu2": [0.52, -0.52], "O": 0.09}, "list_of_orders": [{"order": "the ground state's order (spins opposed in half of the Cu1–Cu2 pairs at 2.72 Å, all of the Cu2–Cu2 pairs at 3.84 Å, none of the Cu1–Cu1 pairs at 5.43 Å, all of the Cu2–Cu2 pairs at 6.41 Å and none of the Cu1–Cu1 pairs at 7.48 Å)", "energy_meV_per_magnetic_atom": -57}, {"order": "spins opposed in half of the Cu1–Cu2 pairs at 2.72 Å, all of the Cu2–Cu2 pairs at 3.84 Å, none of the Cu1–Cu1 pairs at 5.43 Å, none of the Cu2–Cu2 pairs at 6.41 Å and all of the Cu1–Cu1 pairs at 7.48 Å", "energy_meV_per_magnetic_atom": -55}, {"order": "spins opposed in all of the Cu1–Cu1 pairs at 5.43 Å and half at 7.48 Å (0.6 μB on only 1/3 of the Cu)", "energy_meV_per_magnetic_atom": -8.8}, {"order": "parallel spins (0.6 μB on only 1/3 of the Cu)", "energy_meV_per_magnetic_atom": 0}]}, "structure": {"cell": {"a": 5.442, "c": 12.76}, "sites": [["Sr", "4e", 0, 0, 0.3622], ["Cu", "2a", 0, 0, 0], ["Cu", "4c", 0, 0.5, 0], ["O", "8h", 0.2515, 0.2515, 0], ["Cl", "4d", 0, 0.5, 0.25]], "relaxed_in": "r²SCAN", "starting_structure": "a measured one from the Crystallography Open Database"}, "measured": ["The measured magnetic order is antiferromagnetic, with a small spontaneous ferromagnetic moment, by magnetisation measurements (Chou et al., Physical Review Letters, 1997).", "A real order can be non-collinear, or repeat over a longer distance than any of the few arrangements that are calculated."], "ground_state": {"method": "r²SCAN", "program": "dft", "energy_above_hull_meV_per_atom": 23}, "notes_on_the_results": {"notes": ["By their coarse meshes of k-points, the list's energies can be several meV off.", "The magnetic order is undecided, since the lowest states are too close to rank with confidence. One of them has opposed spins and no net moment, and the values are for another. Spins are opposed in half of the Cu1–Cu2 pairs at 2.72 Å and in all of the Cu2–Cu2 pairs at 3.85 Å. The pairs that O bridges at over 140° are Cu–O–Cu at 3.85 Å (179°), all opposed.", "This is the lowest state found from 13 collinear starts. The list's distances and energies, per Cu, are from rougher runs with fewer k-points, on the structure relaxed from parallel spins. With the two compared states relaxed and with the full k-points, this state lies 57 meV per Cu below parallel spins. The list leaves out further states, from 0.0 up.", "Without a U, the gap in r²SCAN of a compound with moments on an open d shell can be several times too narrow."]}}